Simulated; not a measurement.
{"material": "amorphous Si₁O₁.₇₁N₀.₁₉ on GaSb", "family": "amorphous insulators on silicon, germanium and other cubic channels", "design": {"channel": "GaSb", "host": "Si", "guest": null, "share": 0.4, "nitrogen": 0.1}, "what": "one periodic stack of amorphous Si₁O₁.₇₁N₀.₁₉ and GaSb(001), with two interfaces", "formula": "Ga48N12O116Sb40Si61", "method": "A stack is periodic, with two abrupt interfaces on GaSb(001), and has no native oxide, interlayer, hydrogen or fixed charge. Both of the channel's faces end in Ga. The insulator has just enough extra anions to take the electrons of the faces' cut bonds. The insulator was melted and quenched between the faces by the learned potential PET-MAD, with every mass set to 25 u, under restraints that keep the channel whole, its back bonds free of anions, the anions apart and the film unpolarised. Then r²SCAN relaxed it for up to about eight steps at one k-point, with the channel's inner planes held, and lined up the two sides by the potentials at their atoms. The insulator's edges are medians over 6 cells of the glass alone, which PET-MAD quenched and r²SCAN relaxed. They are from PBE0 with 1/ε∞ of exact exchange, in one snapshot of PET-MAD's zero-point and 300 K vibrations. The channel's edges are HSE06's at r²SCAN's lattice, with the valence edge raised as spin–orbit coupling raises r²SCAN's. The code is our DFT code, but for the channel's lattice and spin–orbit shift and the glass's ε∞, which are VASP's.", "check_against_measurements": {"summary": "This method failed its check, against internal photoemission from one group on 12 channels and photoemission from seven groups on silicon. Between channels, a change in the insulator's conduction edge over the channel's valence edge was 0.68 eV off (root mean square), where 0.5 was allowed and predicting no change gives 0.70. A change of insulator was 0.69 eV off for electrons, against 0.64, and 0.87 for holes, against 0.92. Without silica, both were about twice as far off as predicting no change. Against internal photoemission, the conduction edges of insulators other than silica lay 0.5 eV too low on silicon, on average, and 0.5 eV too high on germanium. Barriers for holes were 0.7 eV too high on average, and Al₂O₃'s and HfO₂'s on silicon 0.9 to 2.3 eV too high. Nine of the alloy channels weren't compared, SiGe among them. The channel's gap, which the barrier for electrons subtracts, is unchecked, as are the density, the permittivity and the bonds.", "properties": {}}, "caveats": ["The potential feels no long-range field, and it sets where the ions near the interface end up, and so the interface's dipole. Melting eight pairs again in r²SCAN moved their mean barriers by up to 0.7 eV, and the standard errors leave that out.", "A stack has a gap if r²SCAN gives it over 0.3 eV at its one k-point. The others are averaged in, and the mean is unsound if they are the majority.", "By our own rule, a cell is partly crystallised if its cations' strongest Bragg peak is over half a perfect crystal's. Glassy ones have 0.15 to 0.4 of it, and some lie between.", "The hybrid's gaps of these glasses can miss those of real films by about 2 eV either way. Silica's is 9.9 eV against a measured 8.9 (Afanas'ev and Stesmans, 2000)."], "this_stack": {"electron_barrier_ev": 3.175, "hole_barrier_ev": 4.855, "r2scan_gap_at_one_k_point_ev": 1.047}, "mean_of_all_stacks": {"electron_barrier_ev": 3.683, "hole_barrier_ev": 4.347, "percent_with_a_gap": 80.0}, "partly_crystallised": false, "strongest_bragg_peak_of_the_cations": 0.205, "mean_atom_of_the_channel_faces": {"bonds_to_insulator_anions": 1.875, "bonds_to_insulator_cations": 0.125, "bonds_along_the_face": 0.0, "share_with_under_four_bonds": 0.188}, "largest_force_left_ev_angstrom": 0.058, "quench_ps": 13.8, "structure_from_learned_potential": {"lattice_angstrom": [[12.272, 0.0, 0.0], [0.0, 12.272, 0.0], [0.0, 0.0, 34.182]], "sites_fractional": [["Ga", 0.9582, 0.9562, 0.4537], ["Ga", 0.2751, 0.2583, 0.4415], ["Ga", 0.016, 0.4787, 0.4482], ["Ga", 0.2626, 0.7909, 0.454], ["Ga", 0.4895, 0.9868, 0.4361], ["Ga", 0.8581, 0.2593, 0.4581], ["Ga", 0.5395, 0.5304, 0.431], ["Ga", 0.7409, 0.7165, 0.4419], ["Sb", 0.1429, 0.3791, 0.3989], ["Sb", 0.3765, 0.1226, 0.395], ["Sb", 0.1146, 0.8706, 0.4067], ["Sb", 0.369, 0.6396, 0.4067], ["Sb", 0.6414, 0.3577, 0.4064], ["Sb", 0.8833, 0.1139, 0.4044], ["Sb", 0.6331, 0.8665, 0.4013], ["Sb", 0.8812, 0.601, 0.4019], ["Ga", 0.0056, 0.249, 0.3593], ["Ga", 0.2406, 0.9936, 0.3584], ["Ga", 0.9965, 0.7426, 0.36], ["Ga", 0.2611, 0.5108, 0.3573], ["Ga", 0.5075, 0.2592, 0.3578], ["Ga", 0.7488, 0.0017, 0.3582], ["Ga", 0.4984, 0.7486, 0.3582], ["Ga", 0.7419, 0.4909, 0.3581], ["Sb", 0.125, 0.125, 0.3141], ["Sb", 0.375, 0.375, 0.3141], ["Sb", 0.125, 0.625, 0.3141], ["Sb", 0.375, 0.875, 0.3141], ["Sb", 0.625, 0.125, 0.3141], ["Sb", 0.875, 0.375, 0.3141], ["Sb", 0.625, 0.625, 0.3141], ["Sb", 0.875, 0.875, 0.3141], ["Ga", 0.0, 0.0, 0.2693], ["Ga", 0.25, 0.25, 0.2693], ["Ga", 0.0, 0.5, 0.2693], ["Ga", 0.25, 0.75, 0.2693], ["Ga", 0.5, 0.0, 0.2693], ["Ga", 0.75, 0.25, 0.2693], ["Ga", 0.5, 0.5, 0.2693], ["Ga", 0.75, 0.75, 0.2693], ["Sb", 0.125, 0.375, 0.2244], ["Sb", 0.375, 0.125, 0.2244], ["Sb", 0.125, 0.875, 0.2244], ["Sb", 0.375, 0.625, 0.2244], ["Sb", 0.625, 0.375, 0.2244], ["Sb", 0.875, 0.125, 0.2244], ["Sb", 0.625, 0.875, 0.2244], ["Sb", 0.875, 0.625, 0.2244], ["Ga", 0.0, 0.25, 0.1795], ["Ga", 0.25, 0.0, 0.1795], ["Ga", 0.0, 0.75, 0.1795], ["Ga", 0.25, 0.5, 0.1795], ["Ga", 0.5, 0.25, 0.1795], ["Ga", 0.75, 0.0, 0.1795], ["Ga", 0.5, 0.75, 0.1795], ["Ga", 0.75, 0.5, 0.1795], ["Sb", 0.125, 0.125, 0.1346], ["Sb", 0.375, 0.375, 0.1346], ["Sb", 0.125, 0.625, 0.1346], ["Sb", 0.375, 0.875, 0.1346], ["Sb", 0.625, 0.125, 0.1346], ["Sb", 0.875, 0.375, 0.1346], ["Sb", 0.625, 0.625, 0.1346], ["Sb", 0.875, 0.875, 0.1346], ["Ga", 0.0056, 0.9918, 0.0882], ["Ga", 0.2544, 0.2478, 0.0927], ["Ga", 0.0029, 0.4944, 0.0897], ["Ga", 0.2563, 0.7485, 0.087], ["Ga", 0.4879, 0.0095, 0.089], ["Ga", 0.7578, 0.2444, 0.0865], ["Ga", 0.5025, 0.4922, 0.0859], ["Ga", 0.7381, 0.7632, 0.092], ["Sb", 0.1389, 0.3706, 0.0469], ["Sb", 0.3787, 0.148, 0.0443], ["Sb", 0.1319, 0.8728, 0.0387], ["Sb", 0.381, 0.6191, 0.0402], ["Sb", 0.6443, 0.38, 0.0375], ["Sb", 0.8736, 0.1033, 0.0428], ["Sb", 0.6037, 0.8712, 0.0464], ["Sb", 0.8483, 0.6165, 0.0538], ["Ga", 0.0139, 0.2313, 0.0066], ["Ga", 0.2385, 0.0452, 0.9984], ["Ga", 0.9988, 0.705, 0.0133], ["Ga", 0.2033, 0.5446, 0.9983], ["Ga", 0.5419, 0.261, 0.985], ["Ga", 0.7346, 0.9668, 0.9977], ["Ga", 0.534, 0.714, 0.994], ["Ga", 0.7421, 0.5397, 0.9893], ["O", 0.3116, 0.0313, 0.9525], ["Si", 0.8196, 0.5545, 0.6985], ["Si", 0.6138, 0.4745, 0.8492], ["O", 0.2688, 0.0324, 0.8164], ["O", 0.5621, 0.0095, 0.5993], ["O", 0.1176, 0.1291, 0.9742], ["O", 0.5099, 0.0528, 0.7297], ["Si", 0.4287, 0.072, 0.9362], ["O", 0.1977, 0.2142, 0.6189], ["Si", 0.9139, 0.8985, 0.7319], ["O", 0.3078, 0.2375, 0.8389], ["O", 0.2264, 0.8946, 0.7567], ["Si", 0.1978, 0.5682, 0.7764], ["Si", 0.7749, 0.2303, 0.7126], ["O", 0.6394, 0.01, 0.7893], ["Si", 0.3101, 0.2195, 0.7192], ["Si", 0.7827, 0.7976, 0.5969], ["O", 0.4954, 0.9735, 0.9164], ["O", 0.2118, 0.4224, 0.5915], ["O", 0.6098, 0.944, 0.67], ["Si", 0.174, 0.6979, 0.6639], ["O", 0.8884, 0.2133, 0.6893], ["Si", 0.8655, 0.7666, 0.5115], ["O", 0.4246, 0.9286, 0.7833], ["Si", 0.7863, 0.7081, 0.7551], ["Si", 0.1251, 0.365, 0.7446], ["O", 0.73, 0.4308, 0.6171], ["O", 0.7893, 0.3746, 0.55], ["N", 0.618, 0.7962, 0.904], ["N", 0.6596, 0.6538, 0.9688], ["O", 0.6905, 0.4639, 0.4919], ["O", 0.9158, 0.858, 0.6851], ["Si", 0.3146, 0.211, 0.5165], ["O", 0.2982, 0.1314, 0.6835], ["O", 0.4037, 0.8095, 0.8844], ["O", 0.8449, 0.6469, 0.7903], ["O", 0.0098, 0.22, 0.9173], ["Si", 0.1416, 0.9376, 0.5966], ["O", 0.4717, 0.4554, 0.5767], ["O", 0.9113, 0.5302, 0.5894], ["O", 0.3633, 0.6227, 0.8491], ["O", 0.5468, 0.2344, 0.5928], ["Si", 0.1184, 0.1415, 0.9256], ["Si", 0.391, 0.608, 0.6892], ["O", 0.0637, 0.3727, 0.8627], ["O", 0.7293, 0.1273, 0.6143], ["Si", 0.3962, 0.9744, 0.5033], ["Si", 0.2769, 0.3107, 0.6031], ["O", 0.83, 0.9164, 0.6144], ["Si", 0.3343, 0.1454, 0.8074], ["O", 0.0621, 0.4316, 0.9342], ["O", 0.3281, 0.545, 0.7798], ["Si", 0.9436, 0.9125, 0.6445], ["Si", 0.5693, 0.8995, 0.627], ["O", 0.0187, 0.2133, 0.5381], ["O", 0.7417, 0.2517, 0.4895], ["Si", 0.4864, 0.3251, 0.5652], ["O", 0.0204, 0.6645, 0.9213], ["O", 0.5304, 0.596, 0.5232], ["Si", 0.97, 0.4651, 0.9675], ["Si", 0.521, 0.3906, 0.9011], ["Si", 0.2018, 0.4833, 0.5496], ["O", 0.3253, 0.078, 0.5188], ["Si", 0.7208, 0.8299, 0.8731], ["Si", 0.0455, 0.9179, 0.9102], ["Si", 0.8385, 0.0595, 0.6083], ["O", 0.0409, 0.5603, 0.9934], ["Si", 0.197, 0.1214, 0.6538], ["O", 0.9078, 0.5352, 0.6642], ["O", 0.2582, 0.6194, 0.6877], ["O", 0.4777, 0.6931, 0.7913], ["Si", 0.2974, 0.784, 0.5445], ["Si", 0.9381, 0.7098, 0.8872], ["O", 0.1331, 0.5335, 0.8159], ["O", 0.7531, 0.0613, 0.9548], ["O", 0.5985, 0.3468, 0.8634], ["Si", 0.0732, 0.2943, 0.5065], ["O", 0.7357, 0.513, 0.8367], ["O", 0.6985, 0.5354, 0.6805], ["Si", 0.1448, 0.7122, 0.9278], ["O", 0.7738, 0.6751, 0.4965], ["O", 0.1304, 0.5945, 0.5506], ["O", 0.4531, 0.8396, 0.6247], ["O", 0.3564, 0.342, 0.6386], ["Si", 0.7168, 0.7473, 0.9377], ["Si", 0.9958, 0.0827, 0.5407], ["O", 0.8063, 0.2772, 0.7557], ["O", 0.9376, 0.6104, 0.8545], ["O", 0.9887, 0.0337, 0.4975], ["O", 0.9353, 0.0292, 0.7248], ["O", 0.3792, 0.2672, 0.4803], ["O", 0.8629, 0.7135, 0.6191], ["Si", 0.1389, 0.8034, 0.7435], ["N", 0.78, 0.8552, 0.9605], ["O", 0.6987, 0.8269, 0.8257], ["N", 0.2216, 0.7442, 0.5043], ["O", 0.5537, 0.1421, 0.66], ["N", 0.2021, 0.2494, 0.9093], ["O", 0.558, 0.5186, 0.8903], ["O", 0.514, 0.0145, 0.4882], ["O", 0.4655, 0.1266, 0.803], ["O", 0.7081, 0.1149, 0.7112], ["Si", 0.5947, 0.1312, 0.6155], ["Si", 0.3144, 0.7399, 0.8622], ["O", 0.4241, 0.2802, 0.7086], ["Si", 0.1055, 0.6649, 0.511], ["O", 0.1329, 0.4019, 0.5221], ["Si", 0.8109, 0.9647, 0.9302], ["O", 0.9988, 0.3441, 0.7336], ["O", 0.5479, 0.3935, 0.6532], ["Si", 0.0838, 0.3277, 0.9059], ["O", 0.508, 0.1275, 0.9681], ["Si", 0.0631, 0.4208, 0.8199], ["Si", 0.5112, 0.0272, 0.777], ["O", 0.7155, 0.3197, 0.6857], ["O", 0.208, 0.304, 0.7153], ["O", 0.8559, 0.5192, 0.9545], ["Si", 0.4241, 0.5845, 0.81], ["Si", 0.9648, 0.1092, 0.6879], ["O", 0.4325, 0.6322, 0.6445], ["N", 0.7999, 0.8519, 0.7561], ["O", 0.5713, 0.325, 0.5286], ["Si", 0.4346, 0.3728, 0.6753], ["O", 0.9404, 0.3522, 0.9889], ["N", 0.8036, 0.7309, 0.8957], ["Si", 0.3257, 0.2539, 0.8862], ["O", 0.7725, 0.9495, 0.8842], ["O", 0.1192, 0.0276, 0.9005], ["O", 0.2026, 0.0062, 0.6304], ["O", 0.9895, 0.7298, 0.5195], ["O", 0.9974, 0.8314, 0.8768], ["O", 0.8083, 0.8103, 0.5511], ["O", 0.552, 0.3535, 0.944], ["N", 0.9291, 0.4394, 0.8032], ["O", 0.352, 0.9183, 0.4605], ["O", 0.3917, 0.8721, 0.5324], ["O", 0.1332, 0.7856, 0.6959], ["Si", 0.4282, 0.563, 0.5516], ["Si", 0.9458, 0.607, 0.6274], ["Si", 0.7891, 0.4805, 0.579], ["O", 0.2579, 0.7573, 0.6338], ["O", 0.3915, 0.3683, 0.892], ["O", 0.7177, 0.574, 0.556], ["O", 0.6202, 0.6297, 0.4603], ["Si", 0.2985, 0.9156, 0.7966], ["O", 0.0428, 0.8684, 0.6181], ["Si", 0.6736, 0.4198, 0.6595], ["O", 0.1507, 0.4937, 0.7409], ["O", 0.1269, 0.3343, 0.7909], ["Si", 0.8926, 0.3803, 0.7594], ["O", 0.0873, 0.5911, 0.4725], ["N", 0.351, 0.2739, 0.56], ["Si", 0.6977, 0.3492, 0.5165], ["O", 0.1216, 0.8415, 0.9386], ["O", 0.8624, 0.8456, 0.4728], ["O", 0.2059, 0.712, 0.8861], ["O", 0.4041, 0.1571, 0.9006], ["O", 0.8799, 0.0725, 0.5642], ["O", 0.0927, 0.1319, 0.6828], ["O", 0.2145, 0.8558, 0.5712], ["Si", 0.3808, 0.7293, 0.6188], ["O", 0.2149, 0.6458, 0.9591], ["N", 0.982, 0.3392, 0.4723], ["O", 0.5893, 0.8419, 0.7546], ["O", 0.663, 0.6569, 0.7516], ["O", 0.8407, 0.6766, 0.7134], ["O", 0.071, 0.6452, 0.6379], ["O", 0.5246, 0.4999, 0.8144], ["Si", 0.8577, 0.5517, 0.8231], ["O", 0.278, 0.8125, 0.8244], ["O", 0.1872, 0.2226, 0.4934], ["O", 0.8326, 0.4734, 0.7342], ["O", 0.3203, 0.5107, 0.5294], ["Si", 0.5451, 0.718, 0.7526], ["Si", 0.6868, 0.8884, 0.7836], ["Si", 0.6625, 0.5852, 0.5101], ["N", 0.3713, 0.6846, 0.5709], ["O", 0.6564, 0.8093, 0.6086], ["Si", 0.4934, 0.8418, 0.9172], ["O", 0.3006, 0.1743, 0.7625], ["O", 0.1683, 0.6915, 0.7649], ["O", 0.0886, 0.0228, 0.566], ["O", 0.4577, 0.794, 0.9589], ["O", 0.4641, 0.6892, 0.716], ["Si", 0.5954, 0.061, 0.6947], ["O", 0.4097, 0.4827, 0.6989], ["O", 0.9431, 0.977, 0.9306], ["N", 0.9346, 0.0514, 0.6436], ["O", 0.017, 0.8453, 0.7537]]}, "structure_after_r2scan": {"lattice_angstrom": [[12.272, 0.0, 0.0], [0.0, 12.272, 0.0], [0.0, 0.0, 34.182]], "sites_fractional": [["Ga", 0.9556, 0.9751, 0.455], ["Ga", 0.2843, 0.2584, 0.4414], ["Ga", 0.0136, 0.4717, 0.4529], ["Ga", 0.2619, 0.7942, 0.4556], ["Ga", 0.4932, 0.9867, 0.439], ["Ga", 0.8753, 0.2317, 0.4697], ["Ga", 0.5333, 0.5284, 0.4324], ["Ga", 0.7333, 0.7085, 0.4405], ["Sb", 0.1433, 0.3787, 0.4022], ["Sb", 0.3807, 0.1197, 0.3959], ["Sb", 0.1122, 0.8759, 0.4099], ["Sb", 0.3674, 0.6423, 0.4081], ["Sb", 0.6368, 0.3578, 0.4081], ["Sb", 0.878, 0.1211, 0.4048], ["Sb", 0.6331, 0.8663, 0.4026], ["Sb", 0.8819, 0.5966, 0.4044], ["Ga", 0.0068, 0.2497, 0.36], ["Ga", 0.2391, 0.9929, 0.3592], ["Ga", 0.9963, 0.7432, 0.3616], ["Ga", 0.2594, 0.5098, 0.3581], ["Ga", 0.5075, 0.2603, 0.3577], ["Ga", 0.7489, 0.0016, 0.3584], ["Ga", 0.4985, 0.7487, 0.3583], ["Ga", 0.7413, 0.4901, 0.3589], ["Sb", 0.125, 0.125, 0.3141], ["Sb", 0.375, 0.375, 0.3141], ["Sb", 0.125, 0.625, 0.3141], ["Sb", 0.375, 0.875, 0.3141], ["Sb", 0.625, 0.125, 0.3141], ["Sb", 0.875, 0.375, 0.3141], ["Sb", 0.625, 0.625, 0.3141], ["Sb", 0.875, 0.875, 0.3141], ["Ga", 0.0, 0.0, 0.2693], ["Ga", 0.25, 0.25, 0.2693], ["Ga", 0.0, 0.5, 0.2693], ["Ga", 0.25, 0.75, 0.2693], ["Ga", 0.5, 0.0, 0.2693], ["Ga", 0.75, 0.25, 0.2693], ["Ga", 0.5, 0.5, 0.2693], ["Ga", 0.75, 0.75, 0.2693], ["Sb", 0.125, 0.375, 0.2244], ["Sb", 0.375, 0.125, 0.2244], ["Sb", 0.125, 0.875, 0.2244], ["Sb", 0.375, 0.625, 0.2244], ["Sb", 0.625, 0.375, 0.2244], ["Sb", 0.875, 0.125, 0.2244], ["Sb", 0.625, 0.875, 0.2244], ["Sb", 0.875, 0.625, 0.2244], ["Ga", 0.0, 0.25, 0.1795], ["Ga", 0.25, 0.0, 0.1795], ["Ga", 0.0, 0.75, 0.1795], ["Ga", 0.25, 0.5, 0.1795], ["Ga", 0.5, 0.25, 0.1795], ["Ga", 0.75, 0.0, 0.1795], ["Ga", 0.5, 0.75, 0.1795], ["Ga", 0.75, 0.5, 0.1795], ["Sb", 0.125, 0.125, 0.1346], ["Sb", 0.375, 0.375, 0.1346], ["Sb", 0.125, 0.625, 0.1346], ["Sb", 0.375, 0.875, 0.1346], ["Sb", 0.625, 0.125, 0.1346], ["Sb", 0.875, 0.375, 0.1346], ["Sb", 0.625, 0.625, 0.1346], ["Sb", 0.875, 0.875, 0.1346], ["Ga", 0.0049, 0.9925, 0.0882], ["Ga", 0.255, 0.2481, 0.0925], ["Ga", 0.0031, 0.4943, 0.09], ["Ga", 0.2551, 0.7499, 0.0866], ["Ga", 0.4871, 0.011, 0.0899], ["Ga", 0.7563, 0.246, 0.0868], ["Ga", 0.5017, 0.4923, 0.086], ["Ga", 0.7391, 0.7627, 0.0932], ["Sb", 0.1373, 0.3702, 0.0469], ["Sb", 0.3785, 0.1473, 0.0436], ["Sb", 0.1305, 0.8739, 0.0377], ["Sb", 0.3773, 0.6191, 0.04], ["Sb", 0.6411, 0.3807, 0.0375], ["Sb", 0.871, 0.104, 0.0436], ["Sb", 0.6027, 0.871, 0.0496], ["Sb", 0.8482, 0.6169, 0.0544], ["Ga", 0.0109, 0.2318, 0.0079], ["Ga", 0.2346, 0.0457, 0.9979], ["Ga", 0.9956, 0.7064, 0.0129], ["Ga", 0.197, 0.5471, 0.9996], ["Ga", 0.527, 0.2638, 0.987], ["Ga", 0.7311, 0.9685, 0.0013], ["Ga", 0.531, 0.7213, 0.9978], ["Ga", 0.7362, 0.5432, 0.9916], ["O", 0.304, 0.0422, 0.9511], ["Si", 0.8089, 0.5674, 0.7014], ["Si", 0.6037, 0.4826, 0.8518], ["O", 0.2611, 0.0432, 0.8195], ["O", 0.5551, 0.018, 0.6016], ["O", 0.113, 0.1314, 0.9748], ["O", 0.5029, 0.0605, 0.7317], ["Si", 0.4208, 0.08, 0.9335], ["O", 0.1912, 0.2303, 0.6198], ["Si", 0.9073, 0.9086, 0.7338], ["O", 0.296, 0.251, 0.8379], ["O", 0.2202, 0.9, 0.7616], ["Si", 0.1894, 0.5765, 0.7789], ["Si", 0.7687, 0.2411, 0.7132], ["O", 0.6305, 0.0216, 0.7922], ["Si", 0.2978, 0.2264, 0.7192], ["Si", 0.7769, 0.8037, 0.5986], ["O", 0.4843, 0.9797, 0.9137], ["O", 0.2168, 0.4384, 0.5944], ["O", 0.6043, 0.9532, 0.6721], ["Si", 0.1696, 0.7076, 0.667], ["O", 0.8834, 0.2215, 0.6912], ["Si", 0.8635, 0.777, 0.5127], ["O", 0.4187, 0.939, 0.788], ["Si", 0.7796, 0.7197, 0.7589], ["Si", 0.1137, 0.3756, 0.7446], ["O", 0.7204, 0.4495, 0.6189], ["O", 0.7884, 0.3817, 0.5542], ["N", 0.6064, 0.7997, 0.9064], ["N", 0.653, 0.6577, 0.9719], ["O", 0.6965, 0.4703, 0.4949], ["O", 0.9101, 0.8666, 0.6873], ["Si", 0.3144, 0.2148, 0.5196], ["O", 0.2884, 0.1397, 0.683], ["O", 0.3826, 0.8046, 0.8959], ["O", 0.8376, 0.6597, 0.7947], ["O", 0.0017, 0.2242, 0.9195], ["Si", 0.1298, 0.9437, 0.595], ["O", 0.4711, 0.4644, 0.5794], ["O", 0.9081, 0.5381, 0.5938], ["O", 0.3573, 0.6321, 0.8519], ["O", 0.5448, 0.2462, 0.5958], ["Si", 0.1114, 0.146, 0.9262], ["Si", 0.3853, 0.6164, 0.6919], ["O", 0.0506, 0.3753, 0.8633], ["O", 0.7211, 0.1341, 0.6194], ["Si", 0.3964, 0.9774, 0.5057], ["Si", 0.2762, 0.323, 0.6046], ["O", 0.8233, 0.9243, 0.6156], ["Si", 0.323, 0.156, 0.8072], ["O", 0.0538, 0.4344, 0.9351], ["O", 0.3202, 0.558, 0.7825], ["Si", 0.9359, 0.919, 0.6459], ["Si", 0.5637, 0.9078, 0.6289], ["O", 0.0252, 0.2259, 0.5484], ["O", 0.7475, 0.2534, 0.4947], ["Si", 0.4867, 0.335, 0.5665], ["O", 0.0058, 0.6748, 0.9257], ["O", 0.5334, 0.606, 0.5269], ["Si", 0.9637, 0.4651, 0.9692], ["Si", 0.5083, 0.3991, 0.9034], ["Si", 0.2047, 0.4942, 0.5516], ["O", 0.3316, 0.0828, 0.5232], ["Si", 0.7084, 0.836, 0.8752], ["Si", 0.0351, 0.9237, 0.9107], ["Si", 0.8298, 0.0682, 0.611], ["O", 0.036, 0.5577, 0.9958], ["Si", 0.1879, 0.133, 0.6525], ["O", 0.8999, 0.5465, 0.6684], ["O", 0.2529, 0.6297, 0.6916], ["O", 0.471, 0.7061, 0.7944], ["Si", 0.2922, 0.7891, 0.546], ["Si", 0.9269, 0.7154, 0.8895], ["O", 0.1267, 0.5358, 0.8182], ["O", 0.7467, 0.0653, 0.9587], ["O", 0.5871, 0.3551, 0.8662], ["Si", 0.0787, 0.2982, 0.5129], ["O", 0.7264, 0.5203, 0.8397], ["O", 0.6883, 0.5487, 0.6832], ["Si", 0.1325, 0.7194, 0.9299], ["O", 0.768, 0.6903, 0.4965], ["O", 0.1303, 0.603, 0.5535], ["O", 0.4481, 0.8469, 0.6284], ["O", 0.3507, 0.3502, 0.642], ["Si", 0.7067, 0.7513, 0.9399], ["Si", 0.9834, 0.1016, 0.543], ["O", 0.7989, 0.2873, 0.7567], ["O", 0.9283, 0.6126, 0.8584], ["O", 0.9566, 0.0867, 0.4965], ["O", 0.9302, 0.039, 0.7269], ["O", 0.3773, 0.2715, 0.4833], ["O", 0.8565, 0.7232, 0.6233], ["Si", 0.1314, 0.8119, 0.7469], ["N", 0.7699, 0.8586, 0.9632], ["O", 0.6872, 0.8372, 0.8277], ["N", 0.2165, 0.7493, 0.5063], ["O", 0.5422, 0.1506, 0.662], ["N", 0.1933, 0.2547, 0.9095], ["O", 0.5478, 0.5267, 0.8931], ["O", 0.5161, 0.0131, 0.4915], ["O", 0.4547, 0.1402, 0.8033], ["O", 0.699, 0.1275, 0.7127], ["Si", 0.5869, 0.14, 0.6177], ["Si", 0.3027, 0.7445, 0.8669], ["O", 0.4128, 0.2886, 0.7118], ["Si", 0.101, 0.6687, 0.5127], ["O", 0.1393, 0.4077, 0.5258], ["Si", 0.8007, 0.969, 0.9329], ["O", 0.9868, 0.3642, 0.7331], ["O", 0.5419, 0.4018, 0.6577], ["Si", 0.0739, 0.3312, 0.9063], ["O", 0.5013, 0.1336, 0.9654], ["Si", 0.0524, 0.4257, 0.8206], ["Si", 0.5029, 0.0384, 0.7789], ["O", 0.7152, 0.3339, 0.6864], ["O", 0.1959, 0.3117, 0.7161], ["O", 0.8498, 0.5207, 0.9571], ["Si", 0.4167, 0.5969, 0.8123], ["Si", 0.9587, 0.1171, 0.6893], ["O", 0.427, 0.6398, 0.6475], ["N", 0.7937, 0.8637, 0.7595], ["O", 0.5743, 0.3339, 0.5311], ["Si", 0.4275, 0.3815, 0.6785], ["O", 0.9354, 0.3528, 0.9911], ["N", 0.7925, 0.7376, 0.8976], ["Si", 0.3154, 0.2627, 0.8853], ["O", 0.7595, 0.9551, 0.8873], ["O", 0.1077, 0.0333, 0.9006], ["O", 0.1888, 0.0216, 0.6269], ["O", 0.9838, 0.73, 0.5221], ["O", 0.9873, 0.8353, 0.878], ["O", 0.8062, 0.8149, 0.5535], ["O", 0.5322, 0.3634, 0.9473], ["N", 0.9189, 0.4484, 0.8048], ["O", 0.3503, 0.9227, 0.4636], ["O", 0.3877, 0.8767, 0.5357], ["O", 0.1301, 0.7954, 0.6994], ["Si", 0.429, 0.5723, 0.5536], ["Si", 0.9398, 0.6163, 0.6311], ["Si", 0.7865, 0.4912, 0.5808], ["O", 0.2538, 0.7647, 0.6369], ["O", 0.3792, 0.3772, 0.8931], ["O", 0.7216, 0.5862, 0.5569], ["O", 0.6153, 0.6278, 0.4622], ["Si", 0.2923, 0.9251, 0.8009], ["O", 0.0366, 0.876, 0.6202], ["Si", 0.6668, 0.4334, 0.6612], ["O", 0.1455, 0.503, 0.743], ["O", 0.112, 0.3396, 0.7906], ["Si", 0.8814, 0.3932, 0.7603], ["O", 0.0825, 0.5887, 0.4763], ["N", 0.3516, 0.2827, 0.5627], ["Si", 0.7022, 0.3549, 0.5187], ["O", 0.1141, 0.85, 0.939], ["O", 0.8704, 0.8693, 0.4796], ["O", 0.191, 0.7084, 0.8879], ["O", 0.3947, 0.165, 0.8981], ["O", 0.8697, 0.0897, 0.5674], ["O", 0.0861, 0.1398, 0.6831], ["O", 0.2088, 0.8598, 0.5736], ["Si", 0.3763, 0.7367, 0.6211], ["O", 0.2002, 0.6595, 0.9637], ["N", 0.9846, 0.335, 0.4796], ["O", 0.5814, 0.8537, 0.7565], ["O", 0.6562, 0.669, 0.7564], ["O", 0.8326, 0.6883, 0.7172], ["O", 0.0643, 0.6544, 0.6427], ["O", 0.5159, 0.5109, 0.8169], ["Si", 0.8483, 0.5593, 0.8256], ["O", 0.2736, 0.8262, 0.8308], ["O", 0.1865, 0.2206, 0.5013], ["O", 0.8163, 0.4885, 0.7383], ["O", 0.3224, 0.5207, 0.5309], ["Si", 0.5382, 0.7294, 0.7553], ["Si", 0.6783, 0.9004, 0.7858], ["Si", 0.663, 0.5927, 0.5108], ["N", 0.3675, 0.6913, 0.5737], ["O", 0.6512, 0.8172, 0.6112], ["Si", 0.4844, 0.8494, 0.9212], ["O", 0.2861, 0.1771, 0.7622], ["O", 0.1548, 0.7, 0.7696], ["O", 0.0682, 0.014, 0.561], ["O", 0.4634, 0.8195, 0.9663], ["O", 0.4576, 0.6973, 0.7193], ["Si", 0.5873, 0.0704, 0.6961], ["O", 0.4034, 0.4914, 0.7027], ["O", 0.9334, 0.9791, 0.9327], ["N", 0.9256, 0.0573, 0.6461], ["O", 0.0097, 0.8556, 0.7563]]}, "definitions": "The barrier for holes is the channel's valence edge less the insulator's, and that for electrons is the insulator's conduction edge less the channel's. By our own rule, the glass's valence edge passes over one filled level for every 20 anions, which in oxides usually puts it 0.2 to 0.7 eV under the highest, and with nitrogen can put it further. Its conduction edge passes over up to as many empty levels that are spread over fewer than ten atoms.", "run_times": ["r²SCAN and HSE06 on the channel's crystal in our DFT code (8 atoms): 64 s on 16 vCPUs (AMD EPYC).", "melt, quench and vibrations of the glass with PET-MAD, 6 runs (119 atoms): 1,652 to 2,579 s each on 4 vCPUs (AMD EPYC).", "r²SCAN relaxation of the glass in our DFT code, 6 runs (119 atoms): 101 to 241 s each on 16 vCPUs (AMD EPYC, Intel Xeon).", "levels of the glass in our DFT code, once with HSE06 and twice with dielectric-dependent PBE0, 6 runs (119 atoms): 208 to 285 s each on 16 vCPUs (AMD EPYC).", "melt and quench of the insulator on the channel with PET-MAD, 10 runs (277 atoms): 861 to 5,136 s each on 16 vCPUs (AMD EPYC, Intel Xeon).", "r²SCAN relaxation of the stack in our DFT code, 10 runs (277 atoms): 436 to 780 s each on 16 vCPUs (AMD EPYC, Intel Xeon)."]}